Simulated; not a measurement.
{"formula": "LaCrO3", "space_group": "R-3c", "property": "surface energy and band edges", "of": {"face": "(1 1 -2 0)", "termination": "2 O, with O at 0.87 Å beneath it as cut"}, "method": {"name": "r²SCAN+U (U = 1 eV on Cr) on a slab, with HSE06 for the band edges that are marked so", "program": "dft", "known_error": "Magnets with a gap are untested, and on ten faces of other crystals ionisation energies were on average 0.8 eV too low in r²SCAN and 0.4 eV off in HSE06, and up to 1.7 and 1.1 too low. No slab in those tests had a U."}, "notes": ["The slab was started in the crystal's magnetic order, and no other was tried at the face.", "The band edges are the crystal's own, and leave out the face's states in the gap.", "The moments are sizes, for each element's outermost atoms, however deep those lie. Each is within a sphere whose radius is about 0.4 of its atom's shortest bond, so a change in that bond at the face changes the value by that alone.", "The cut breaks 14.1 La–O (2.42 to 2.75 Å) and 9.4 Cr–O (1.97 Å) bonds per nm², for the two new faces together.", "With a U, the d or f electrons at a face may have several states, and no other was sought.", "The slab is bare and stoichiometric. A learned potential (PET-OMat) chose its cut and starting positions, from which r²SCAN+U relaxed it, with its middle held. A reconstruction may have been missed.", "The remaining notes are on the crystal's structure and ground state.", "In our tests on oxides, the gap in r²SCAN with a U missed measured ones by 0.5 eV on average, and was about as often too wide as too narrow.", "r²SCAN+U can choose the wrong magnetic order, or give one to a crystal that really has none."], "values": {"surface_energy_J_per_m2": 1.5, "ionisation_energy_eV": 5.47, "electron_affinity_eV": 2.5, "ionisation_energy_hse06_eV": 6.33, "electron_affinity_hse06_eV": 1.85, "gap_at_face_eV": 2.28, "filled_surface_states_above_valence_top_eV": 0.13, "empty_surface_states_below_conduction_bottom_eV": 0.55, "tensile_surface_stress_averaged_over_directions_N_per_m": 1.2, "outer_atoms_move_out_from_slab_middle_A": {"O": -0.25}, "moment_within_spheres_of_topmost_atoms_μB": {"Cr": 2.27}, "their_moment_within_spheres_in_the_crystal_μB": {"Cr": 2.37}}, "structure": {"cell": {"a": 5.534, "c": 13.298}, "sites": [["La", "6a", 0, 0, 0.25], ["Cr", "6b", 0, 0, 0], ["O", "18e", 0.438, 0, 0.25]], "relaxed_in": "r²SCAN+U (U = 1 eV on Cr)", "starting_structure": "a calculated one from the Materials Project", "slab": {"atoms": 60, "thickness_A": 16.6, "surface_cell": {"a": 5.46, "b": 7.78, "gamma": 91.0}}}, "ground_state": {"method": "r²SCAN+U", "program": "dft", "energy_above_hull_meV_per_atom": 0, "magnetic_order": "antiferromagnetic"}, "run_times": {"this_property": ["The learned potential PET-OMat, first guess at the structure, which DFT may not use (10 atoms): 11 s on 4 vCPUs (AMD EPYC).", "The learned potential PET-OMat, screening and relaxations of candidate slabs, 3 runs (at most 96 atoms): from 1.7 min (1 face) to 3.0 min (13 faces) on 16 vCPUs (AMD EPYC), summing to 6.9 min.", "r²SCAN+U relaxation in a fixed cell, 2 runs (40 atoms, 9 k-points, spin-polarised, cell with vacuum): 27 s (5 steps) and 29 s (6 steps) on 16 vCPUs (AMD EPYC).", "r²SCAN+U single point, 2 runs (40 atoms, 12 k-points, spin-polarised, cell with vacuum): 26 to 56 s each on 16 vCPUs (AMD EPYC).", "r²SCAN+U single point, 2 runs (10 atoms, 108 k-points, spin-polarised): 18 to 19 s each on 4 vCPUs.", "r²SCAN+U relaxation in a fixed cell, 4 runs (spin-polarised, cell with vacuum): from 51 s (60 atoms, 9 k-points, 5 steps) to 2.8 min (100 atoms, 6 k-points, 6 steps) on 16 vCPUs, summing to 7.3 min.", "r²SCAN+U single point, 8 runs (spin-polarised): from 14 s (40 atoms, 6 k-points, cell with vacuum) to 3.3 min (100 atoms, 12 k-points, cell with vacuum) on 16 vCPUs (AMD EPYC), summing to 7.8 min.", "r²SCAN+U single point with band energies, 3 runs (12 k-points, spin-polarised, cell with vacuum): from 1.7 min (60 atoms, bands at 29 k-points) to 6.7 min (100 atoms, bands at 22 k-points) on 16 vCPUs (AMD EPYC), summing to 11 min.", "r²SCAN+U single point with band energies (10 atoms, 4×4×4 k-mesh, bands at 1 k-point, spin-polarised): 9 s on 4 vCPUs (AMD EPYC).", "HSE06 single point with band energies (10 atoms, 4×4×4 k-mesh, bands at 1 k-point, spin-polarised): 16 s on 16 vCPUs (AMD EPYC).", "HSE06 single point, 3 runs (6 k-points, spin-polarised, cell with vacuum): from 3.0 min (40 atoms) to 4.6 min (60 atoms) on 16 vCPUs (AMD EPYC), summing to 11 min.", "Together these used 12 vCPU-hours.", "These runs were for 3 cuts of its faces together."]}}